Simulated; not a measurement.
{"formula": "CsLi6BiO6", "space_group": "R-3m", "property": "spin–orbit splittings at the band edges", "method": {"name": "r²SCAN with spin–orbit coupling", "program": "dft", "known_error": "In our tests on 11 semiconductors with no atom heavier than tellurium, r²SCAN's split-off energies were typically 5% under the measured ones (in Carrier and Wei, arXiv:cond-mat/0403409), while its gaps are usually too narrow, and its spin splittings have had only one test against measurement (Sakano et al., arXiv:1205.3005)."}, "notes": ["The bands, and so the gap, were made self-consistent with spin–orbit coupling, with no atom moved.", "The crystal has an inversion, which with time reversal keeps every level twofold, so no band's spins are split.", "The remaining notes are on the crystal's structure and ground state.", "The gap in r²SCAN is typically 20 to 30% too narrow, by our tests."], "structure": {"cell": {"a": 8.535, "c": 7.417}, "sites": [["Cs", "3a", 0, 0, 0], ["Li", "18g", 0.3434, 0, 0.5], ["Bi", "3b", 0, 0, 0.5], ["O", "18h", 0.1232, 0.8768, 0.652]], "relaxed_in": "r²SCAN", "starting_structure": "a calculated one, made by putting other elements into a structure from the Materials Project or the Crystallography Open Database and relaxing it with the learned potential PET-OMat"}, "values": {"r²SCAN_gap_without_the_coupling_eV": 2.29, "r²SCAN_gap_with_the_coupling_eV": 2.33, "valence_top_at": "Γ", "conduction_bottom_at": "Γ", "valence_spin_splitting_meV": 0, "valence_spin_splitting_coefficient_α_eV_Å": 0, "conduction_spin_splitting_meV": 0, "conduction_spin_splitting_coefficient_α_eV_Å": 0}, "ground_state": {"method": "r²SCAN", "program": "dft", "energy_above_hull_meV_per_atom": 0, "magnetic_order": "none"}, "notes_on_the_results": {"notes": ["Without the coupling, neither edge is a threefold level that lies clear of the other bands, so no split-off energy is given."]}, "run_times": {"this_property": ["r²SCAN+SOC single point with band energies (14 atoms, 4×4×4 k-mesh, with a search for the band edges over many further k-points): 6 s on 16 vCPUs (AMD EPYC)."]}}